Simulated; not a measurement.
{"formula": "ZrV2Se4", "space_group": "Cm", "property": "infrared spectrum", "method": {"name": "r²SCAN, from the harmonic vibrations at Γ and the Born charges, with those charges from Berry phases, and with the electronic permittivity in PBEsol+U (U = 2.4 eV on V)", "program": "dft", "known_error": "In our tests of r²SCAN on 200 measured infrared and Raman lines of 41 crystals, half of the frequencies were within 1.6% and nine in ten within 7%, soft ones worst, but no intensity was compared with a measurement; none of those tests was on a magnet."}, "notes": ["By symmetry, the optical modes are 12A′ + 6A″, seen in both Raman and infrared spectra.", "Only a few kinds of bond are examined in naming a mode's motion, so it may also stretch others.", "The magnetic order has less symmetry than the atoms, and the modes are averaged over its domains, so any splitting that it causes is left out.", "The lines are at their harmonic, transverse frequencies. Stability away from Γ wasn't calculated. Intensities are areas, averaged over directions and for a mole of the formula as it's written. A relative one has the largest as 100. Brackets give the direction of the field that is absorbed. Only the main shares of the kinetic energy are given.", "The remaining notes are on the crystal's structure and ground state.", "r²SCAN can choose the wrong magnetic order, or give one to a crystal that really has none."], "caution": "Some of these results are doubtful; see the notes after them.", "structure": {"cell": {"a": 13.728, "b": 3.717, "c": 6.501, "beta": 116.84}, "sites": [["Zr", "2a", 0, 0, 0], ["V", "2a", 0.2559, 0, 0.2853], ["V", "2a", 0.5111, 0, 0.5727], ["Se", "2a", 0.1404, 0, 0.8331], ["Se", "2a", 0.3673, 0, 0.7286], ["Se", "2a", 0.626, 0, 0.3228], ["Se", "2a", 0.888, 0, 0.2654]], "relaxed_in": "r²SCAN", "starting_structure": "a calculated one, made by putting other elements into a structure from the Materials Project or the Crystallography Open Database and relaxing it with the learned potential PET-OMat"}, "values": {"infrared_active_lines": 18, "strongest_line_cm-1": 176, "its_intensity_km_per_mol": 281, "total_intensity_km_per_mol": 1456, "highest_polar_longitudinal_frequency_cm-1": 283, "lines": [{"frequency_cm-1": 92, "symmetry": "A″ (∥ b)", "relative_intensity": 24, "raman_active": true, "kinetic_energy": "Se 55%, Zr 31%"}, {"frequency_cm-1": 101, "symmetry": "A′ (⊥ b)", "relative_intensity": 17, "raman_active": true, "kinetic_energy": "Se 73%, Zr 17%"}, {"frequency_cm-1": 124, "symmetry": "A′ (⊥ b)", "relative_intensity": 26, "raman_active": true, "kinetic_energy": "Se 49%, Zr 35%, V 16%"}, {"frequency_cm-1": 125, "symmetry": "A″ (∥ b)", "relative_intensity": 12, "raman_active": true, "kinetic_energy": "Se 70%, V 25%"}, {"frequency_cm-1": 131, "symmetry": "A′ (⊥ b)", "relative_intensity": 13, "raman_active": true, "kinetic_energy": "Se 81%"}, {"frequency_cm-1": 159, "symmetry": "A″ (∥ b)", "relative_intensity": 14, "raman_active": true, "kinetic_energy": "Se 94%"}, {"frequency_cm-1": 166, "symmetry": "A′ (⊥ b)", "relative_intensity": 0, "raman_active": true, "kinetic_energy": "Se 81%, V 17%"}, {"frequency_cm-1": 172, "symmetry": "A′ (⊥ b)", "relative_intensity": 10, "raman_active": true, "kinetic_energy": "Se 92%"}, {"frequency_cm-1": 176, "symmetry": "A″ (∥ b)", "relative_intensity": 100, "raman_active": true, "kinetic_energy": "Se 55%, Zr 41%", "motion": "stretches Zr–Se"}, {"frequency_cm-1": 190, "symmetry": "A′ (⊥ b)", "relative_intensity": 8, "raman_active": true, "kinetic_energy": "Se 53%, V 45%"}, {"frequency_cm-1": 196, "symmetry": "A′ (⊥ b)", "relative_intensity": 28, "raman_active": true, "kinetic_energy": "V 44%, Se 42%", "motion": "stretches V–Se"}, {"frequency_cm-1": 212, "symmetry": "A″ (∥ b)", "relative_intensity": 12, "raman_active": true, "kinetic_energy": "V 68%, Se 31%", "motion": "stretches V–Se"}, {"frequency_cm-1": 218, "symmetry": "A′ (⊥ b)", "relative_intensity": 20, "raman_active": true, "kinetic_energy": "Se 50%, V 35%", "motion": "stretches V–Se"}, {"frequency_cm-1": 227, "symmetry": "A′ (⊥ b)", "relative_intensity": 33, "raman_active": true, "kinetic_energy": "V 49%, Se 42%", "motion": "stretches V–Se"}, {"frequency_cm-1": 229, "symmetry": "A″ (∥ b)", "relative_intensity": 58, "raman_active": true, "kinetic_energy": "V 67%, Se 32%", "motion": "stretches V–Se"}, {"frequency_cm-1": 240, "symmetry": "A′ (⊥ b)", "relative_intensity": 4, "raman_active": true, "kinetic_energy": "V 50%, Se 36%", "motion": "stretches V–Se"}, {"frequency_cm-1": 251, "symmetry": "A′ (⊥ b)", "relative_intensity": 73, "raman_active": true, "kinetic_energy": "Se 44%, V 44%", "motion": "stretches V–Se"}, {"frequency_cm-1": 272, "symmetry": "A′ (⊥ b)", "relative_intensity": 68, "raman_active": true, "kinetic_energy": "Zr 35%, Se 33%, V 31%", "motion": "stretches Zr–Se and V–Se"}]}, "ground_state": {"method": "r²SCAN", "program": "dft", "energy_above_hull_meV_per_atom": 0, "magnetic_order": "antiferromagnetic"}, "notes_on_the_results": {"notes": ["HSE06 gave no electronic permittivity. The response to a field didn't converge with the k-points of our usual mesh, and no finer one was run. So PBEsol stood in for HSE06, with a U of 2.4 eV on V. In our tests PBEsol+U's value was 8 to 34% above HSE06's in seven magnets, and 81% in one with a narrow gap, so it doesn't compare well with another crystal's in HSE06.", "The Born charges, as means over directions and each element's atoms, are 5.18 for Zr, 0.78 for V and −1.69 for Se. A line's dipole needn't follow from the mean Born charges, since their principal values run from 4.15 to 6.00 for Zr, from 0.18 to 1.24 for V and from −2.62 to −0.31 for Se.", "The remaining notes are on the crystal's structure and ground state.", "In its magnetic order, a distortion shifts atoms by up to 0.02 Å, which is averaged out in the structure that is given.", "Without a U, the gap in r²SCAN of a compound with moments on an open d shell can be several times too narrow."]}, "run_times": {"this_property": ["r²SCAN finite-difference Γ-point phonons with their ground state (14 atoms, 150 k-points, spin-polarised): 17 min on 16 vCPUs (AMD EPYC).", "r²SCAN single point with Berry-phase polarisation, 43 runs (14 atoms, 180 k-points, spin-polarised): 39 s to 1.8 min each on 16 vCPUs, summing to 38 min.", "HSE06 single point (14 atoms, 36 k-points, spin-polarised): 65 s on 16 vCPUs (AMD EPYC).", "HSE06 DFPT permittivity and Born charges with their ground state (14 atoms, 36 k-points, spin-polarised): 57 min on 32 vCPUs (Intel Xeon).", "PBEsol+U single point, 4 runs (14 atoms, spin-polarised): from 14 s (3×3×3 k-mesh, light settings) to 34 s (48 k-points) on 4 vCPUs, summing to 93 s.", "PBEsol+U single point (14 atoms, 150 k-points, spin-polarised): 21 s on 16 vCPUs (AMD EPYC).", "PBEsol+U search for the lowest filling of the orbitals, 2 runs (14 atoms, 8 k-points, spin-polarised, light settings): 10 to 11 s each on 4 vCPUs.", "PBEsol+U single point with band energies, 3 runs (14 atoms, 150 k-points, spin-polarised): from 31 s (bands at 45 k-points) to 60 s (bands at 251 k-points) on 16 vCPUs (AMD EPYC), summing to 2.1 min.", "PBEsol+U DFPT permittivity and Born charges with their ground state (14 atoms, 150 k-points, 294-point k-mesh for the density and further k-points of its own for the field's response, spin-polarised): 8.8 min on 32 vCPUs (Intel Xeon).", "Together these used 51 vCPU-hours."]}}